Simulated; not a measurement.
{"formula": "Y3Rh4Zn", "space_group": "P4/mmm", "property": "relaxed structure and formation energy", "method": {"name": "r²SCAN", "program": "dft", "known_error": "On alloys and other crystals with few anions or none in our tests, it missed measured formation enthalpies by 0.05 eV per atom and volumes by 1.5% on average. Its competing phases and elements may have used any of our builds. Put on one zero, their energies agreed within 0.13 meV per atom in nine of ten, but about one magnetic run in fifty ended in another state."}, "notes": ["A learned potential took the relaxation's first steps, and DFT finished it. No distortion of lower symmetry was looked for, except any that an order of spins or orbitals brings, so the crystal may be unstable against one.", "The hull is built from a list of measured and predicted phases of these elements, in the same method. Most of those were relaxed by a learned potential and then loosely by DFT, which in a few left the potential's cell as it was.", "In our tests the cohesive energies of 22 transition metals missed by 0.4 eV per atom on average, and a compound carries its elements' errors in proportion.", "The states at the Fermi level are averaged over about 0.1 eV.", "A label such as Y1 counts that element's sites, in the structure's order.", "The formation energy is relative to hcp Y (ferromagnetic in r²SCAN, unlike the real metal; the moments lower that metal by about 40 meV per Y atom), fcc Rh and hcp Zn.", "Our list of phases has no other structure of this formula, so none was compared."], "values": {"formation_energy_eV_per_atom": -0.745, "energy_above_hull_meV_per_atom": 55, "cohesive_energy_eV_per_atom": 5.19, "band_gap_eV": 0.0, "states_at_fermi_level_per_eV_per_atom": 0.32, "unenhanced_sommerfeld_coefficient_mJ_per_K2_per_mol_of_atoms": 0.76, "density_g_per_cm3": 8.48, "volume_Å3_per_atom": 18.2, "magnetic_order": "none", "dimensions_of_bonding": 3, "is_polar": false, "nearest_neighbours_Å": {"Rh–Rh": 2.71, "Rh–Zn": 2.72, "Y–Rh": 2.9}, "neighbours": {"Y1": "8 Rh at 2.93 Å and 6 Y (4 at 3.34 and 2 at 3.49 Å)", "Y2": "8 Rh (4 at 2.90 and 4 at 2.95 Å), 1 Zn at 3.04 Å and 5 Y (4 at 3.34 and 1 at 3.49 Å)", "Rh1": "8 Y (4 at 2.93 and 4 at 2.95 Å) and 4 Rh at 3.34 Å", "Rh2": "1 Rh at 2.71 Å, 4 Zn at 2.72 Å and 4 Y at 2.90 Å", "Zn": "8 Rh at 2.72 Å and 2 Y at 3.04 Å"}, "shortest_distances_of_other_pairs_Å": {"Zn–Zn": 3.34}, "lowest_mixture_of_other_formulas": [{"formula": "Y2Rh2Zn", "space_group": "Immm", "share_of_atoms": 0.625, "formation_energy_eV_per_atom": -0.816, "structure_is_from": "OQMD"}, {"formula": "YRh2", "space_group": "Fd-3m", "share_of_atoms": 0.375, "formation_energy_eV_per_atom": -0.774, "structure_is_from": "the Materials Project"}], "energy_above_that_mixture_meV_per_atom": 55}, "structure": {"cell": {"a": 3.339, "c": 13.055}, "sites": [["Y", "1a", 0, 0, 0], ["Y", "2g", 0, 0, 0.2673], ["Rh", "2h", 0.5, 0.5, 0.1322], ["Rh", "2h", 0.5, 0.5, 0.3964], ["Zn", "1b", 0, 0, 0.5]], "relaxed_in": "r²SCAN", "before_relaxation": {"source": "a calculated one from the Alexandria database", "space_group": "P4/mmm", "cell": {"a": 3.375, "c": 13.077}, "sites": [["Y", "1a", 0, 0, 0], ["Y", "2g", 0, 0, 0.267], ["Rh", "2h", 0.5, 0.5, 0.1314], ["Rh", "2h", 0.5, 0.5, 0.3945], ["Zn", "1b", 0, 0, 0.5]]}}, "notes_on_the_results": {"notes": ["No lower state came from starting with parallel spins."]}, "run_times": {"relaxation_and_ground_state": ["The learned potential PET-MAD, first guess at the structure, which DFT may not use (8 atoms): 14 s on 4 vCPUs (AMD EPYC).", "r²SCAN single point, 5 runs (8 atoms): from 9 s (64 k-points, spin-polarised) to 25 s (676 k-points) on 4 vCPUs (Intel Xeon), summing to 90 s.", "r²SCAN relaxation (8 atoms, 256 k-points, 4 steps): 21 s on 4 vCPUs (Intel Xeon).", "r²SCAN single point with band energies (8 atoms, 288 k-points, bands at 169 k-points): 36 s on 4 vCPUs (Intel Xeon).", "Together these used 11 vCPU-minutes."]}}